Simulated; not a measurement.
{"formula": "BPO4", "space_group": "I-4", "property": "the gap and the moments in HISS, a hybrid with two range separations", "method": {"name": "a middle-range hybrid, starting from the crystal as relaxed in r²SCAN", "program": "dft", "run_in": "HISS", "in_general": "HISS has exact exchange only at middle range (Lucero et al., 2012). Spin–orbit coupling and zero-point motion are left out. Allowing for those, in our tests it usually beat HSE06 in main-group semiconductors above 1.5 eV (tetrahedral ones mostly within 0.3), copper and silver halides, and wide-gap ionic crystals, though there it stays too narrow. Narrower gaps were too wide, and transition-metal oxides' by up to 3 eV. The DFT code gives the levels and the moments, and our own scripts find the band edges among them.", "caveats": ["The authors of HISS fitted its three parameters partly to the band gaps of a small set of solids, and this crystal may have been among them."]}, "notes": ["The DFT code calculated the crystal as relaxed in r²SCAN, with no atom moved, in HISS, which has exact exchange only at middle range, on PBE: at most 36%, where two electrons are 0.8 Å apart, and none where they meet or are far apart."], "structure": {"cell": {"a": 4.352, "c": 6.659}, "sites": [["B", "2a", 0, 0, 0], ["P", "2c", 0, 0.5, 0.25], ["O", "8g", 0.1387, 0.2414, 0.1231]], "relaxed_in": "r²SCAN", "starting_structure": "a measured one from the Crystallography Open Database"}, "values": {"band_gap_by_HISS_in_eV": 10.69, "excess_of_the_least_direct_gap_over_the_band_gap_by_HISS_in_eV": 0.24}, "notes_on_the_results": {"notes": ["Band gap (HISS): 10.69 eV, indirect, from the zone-boundary point k = (0, 0, 1) to Γ. The least direct gap is 10.94 eV, at Γ. r²SCAN's own gap is 8.26 eV, and its least direct gap is 8.47 eV. Here k is in the reciprocal axes of the conventional cell."]}, "run_times": {"this_calculation": ["HISS single point with band energies (6 atoms, 75 k-points, bands at 6 k-points): 13 s on 16 vCPUs (Intel Xeon)."]}}